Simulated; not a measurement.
{"formula": "C19H14F3OP", "space_group": "P-1", "property": "relaxed structure and formation energy", "method": {"name": "r²SCAN+rVV10", "program": "dft", "known_error": "On molecular and organic crystals with hydrogen in our tests, none with a Hubbard U, it put 14 formation energies 0.1 eV per atom below their measured enthalpies, and made volumes 5% too small, on average. Its competing phases and elements may have used any of our builds. Put on one zero, their energies agreed within 0.13 meV per atom in nine of ten, but about one magnetic run in fifty ended in another state."}, "notes": ["The hull is built from a list of measured and predicted phases of these elements, in the same method. Most of those were relaxed by a learned potential and then loosely by DFT, which in a few left the potential's cell as it was.", "The formation energy leaves out zero-point energy, which matters with so much hydrogen.", "The cohesive energy is relative to free atoms, and not to free molecules.", "An organic compound can lie far above the hull and still keep, since its bonds change only over high barriers.", "The groups are judged by their atoms' distances, and leave out bonds to metals.", "A label such as C1 counts that element's sites, in the structure's order.", "The formation energy is relative to graphite, H₂ molecules, black P (measured enthalpies usually start from red P or else from white P, which lies higher), O₂ molecules and F₂ molecules.", "Our list of phases has no other structure of this formula, so none was compared.", "In a crystal of molecules, the gap in r²SCAN+rVV10 was typically 35 to 45% narrower than by G₀W₀ in our tests."], "values": {"formation_energy_eV_per_atom": -0.25, "energy_above_hull_meV_per_atom": 221, "cohesive_energy_eV_per_atom": 5.2, "band_gap_eV": 4.18, "gap_is_direct": false, "least_direct_gap_eV": 4.21, "density_g_per_cm3": 1.53, "volume_Å3_per_atom": 9.88, "magnetic_order": "none", "covalent_groups_of_non_metals_per_formula_unit": {"C19H14F3OP": 1}, "dimensions_of_bonding": 0, "is_polar": false, "nearest_neighbours_Å": {"C–H": 1.08, "C–F": 1.34, "C–C": 1.39, "P–O": 1.49}, "neighbours": {"C1, C3, C5, C6, C8, C9, C10, C13, C14, C15, C16, C17, C18 and C19": "1 H at 1.08 to 1.09 Å and 2 C at 1.39 to 1.40 Å (C–C–C 120 to 122°)", "C2": "3 C (1 at 1.39, 1 at 1.41 and 1 at 1.51 Å)", "C4, C11 and C12": "2 C at 1.39 to 1.41 Å (118 to 120° apart) and 1 P at 1.80 to 1.83 Å", "C7": "3 F (1 at 1.34 and 2 at 1.35 Å) and 1 C at 1.51 Å", "H1, H2, H3, H4, H5, H6, H7, H8, H9, H10, H11, H12, H13 and H14": "1 C at 1.08 to 1.09 Å", "P": "1 O at 1.49 Å and 3 C (1 at 1.80, 1 at 1.81 and 1 at 1.83 Å)", "O": "1 P at 1.49 Å", "F1, F2 and F3": "1 C at 1.34 to 1.35 Å"}, "lowest_mixture_of_other_formulas": [{"formula": "CH4", "space_group": "I-43m", "share_of_atoms": 0.461, "formation_energy_eV_per_atom": -0.258, "structure_is_from": "the Materials Project"}, {"formula": "C", "share_of_atoms": 0.408}, {"formula": "POF3", "space_group": "P-3m1", "share_of_atoms": 0.132, "formation_energy_eV_per_atom": -2.673, "structure_is_from": "Alexandria"}], "energy_above_that_mixture_meV_per_atom": 221}, "structure": {"cell": {"a": 8.334, "b": 9.708, "c": 10.829, "alpha": 64.66, "beta": 76.17, "gamma": 73.14}, "sites": [["C", "2i", 0.0012, 0.2415, 0.0718], ["C", "2i", 0.0594, 0.78, 0.6932], ["C", "2i", 0.0524, 0.315, 0.7076], ["C", "2i", 0.1067, 0.7931, 0.8036], ["C", "2i", 0.0915, 0.1531, 0.7667], ["C", "2i", 0.0922, 0.2624, 0.2913], ["C", "2i", 0.1693, 0.8086, 0.556], ["C", "2i", 0.152, 0.2853, 0.056], ["C", "2i", 0.1599, 0.3943, 0.5963], ["C", "2i", 0.1987, 0.2937, 0.1667], ["C", "2i", 0.2393, 0.0702, 0.7156], ["C", "2i", 0.3267, 0.8064, 0.9664], ["C", "2i", 0.3297, 0.9122, 0.021], ["C", "2i", 0.3059, 0.3119, 0.5442], ["C", "2i", 0.3696, 0.6464, 0.0451], ["C", "2i", 0.3466, 0.1498, 0.6038], ["C", "2i", 0.3739, 0.8584, 0.1526], ["C", "2i", 0.418, 0.5924, 0.1747], ["C", "2i", 0.4194, 0.6991, 0.2287], ["H", "2i", 0.0051, 0.0911, 0.8508], ["H", "2i", 0.0329, 0.7662, 0.0149], ["H", "2i", 0.0633, 0.6206, 0.2537], ["H", "2i", 0.1299, 0.2677, 0.3778], ["H", "2i", 0.1284, 0.5204, 0.5486], ["H", "2i", 0.2328, 0.3112, 0.9576], ["H", "2i", 0.2985, 0.0365, 0.961], ["H", "2i", 0.319, 0.3198, 0.16], ["H", "2i", 0.3656, 0.5641, 0.0033], ["H", "2i", 0.3739, 0.9416, 0.1949], ["H", "2i", 0.3886, 0.3725, 0.4563], ["H", "2i", 0.4563, 0.6582, 0.3301], ["H", "2i", 0.4552, 0.4676, 0.2321], ["H", "2i", 0.4594, 0.0857, 0.5622], ["P", "2i", 0.2962, 0.8604, 0.7902], ["O", "2i", 0.4494, 0.7929, 0.7139], ["F", "2i", 0.0857, 0.8225, 0.4577], ["F", "2i", 0.2283, 0.9398, 0.5083], ["F", "2i", 0.3049, 0.6895, 0.5619]], "relaxed_in": "r²SCAN+rVV10", "before_relaxation": {"source": "a measured one from the Crystallography Open Database", "space_group": "P-1", "cell": {"a": 8.488, "b": 10.057, "c": 11.032, "alpha": 63.97, "beta": 76.31, "gamma": 72.82}, "sites": [["C", "2i", 0.0083, 0.2371, 0.0615], ["C", "2i", 0.048, 0.777, 0.711], ["C", "2i", 0.0723, 0.2939, 0.6915], ["C", "2i", 0.0987, 0.7882, 0.818], ["C", "2i", 0.1, 0.1363, 0.7564], ["C", "2i", 0.1032, 0.2584, 0.2732], ["C", "2i", 0.1548, 0.7924, 0.5801], ["C", "2i", 0.1594, 0.2744, 0.0457], ["C", "2i", 0.1878, 0.3613, 0.5886], ["C", "2i", 0.2067, 0.2806, 0.152], ["C", "2i", 0.2462, 0.0442, 0.7218], ["C", "2i", 0.3227, 0.7955, 0.9746], ["C", "2i", 0.3263, 0.8983, 0.0223], ["C", "2i", 0.3317, 0.2728, 0.5509], ["C", "2i", 0.3599, 0.6379, 0.0604], ["C", "2i", 0.3616, 0.1161, 0.6172], ["C", "2i", 0.3697, 0.8526, 0.1509], ["C", "2i", 0.4072, 0.595, 0.1857], ["C", "2i", 0.4072, 0.6974, 0.2337], ["H", "2i", 0.0199, 0.0918, 0.8239], ["H", "2i", 0.0216, 0.7711, 0.0104], ["H", "2i", 0.0243, 0.6464, 0.2823], ["H", "2i", 0.1351, 0.2672, 0.3439], ["H", "2i", 0.1687, 0.4664, 0.5447], ["H", "2i", 0.2274, 0.2949, 0.963], ["H", "2i", 0.2993, 0.0013, 0.9678], ["H", "2i", 0.3102, 0.3002, 0.143], ["H", "2i", 0.3523, 0.5656, 0.0322], ["H", "2i", 0.3737, 0.924, 0.1816], ["H", "2i", 0.4089, 0.3183, 0.4807], ["H", "2i", 0.4319, 0.6651, 0.3214], ["H", "2i", 0.4403, 0.4923, 0.2388], ["H", "2i", 0.46, 0.0577, 0.5918], ["P", "2i", 0.2923, 0.8419, 0.8028], ["O", "2i", 0.4368, 0.7679, 0.7359], ["F", "2i", 0.0728, 0.8077, 0.4838], ["F", "2i", 0.2245, 0.9131, 0.5266], ["F", "2i", 0.2809, 0.6694, 0.592]]}}, "measured": ["Measured at 180 K: a = 8.488 Å, b = 10.057 Å, c = 11.032 Å, α = 63.97°, β = 76.31° and γ = 72.82° (Croxtall et al., Journal of the Chemical Society, Dalton Transactions, 2002; COD 7702704). The relaxed volume is 6.4% smaller. In the measured cell, the relaxed fractional coordinates put the farthest atom 0.56 Å from its measured place. One P atom's nearest O in the measured crystal lies at 1.46 Å, and in the relaxed one those two lie 1.49 Å apart. Either the calculation or the measurement may be at fault, since published coordinates are often much less sure than the cell."], "notes_on_the_results": {"notes": ["DFT reaches this structure both by itself and after a learned potential has taken the relaxation's first steps. No distortion of lower symmetry was looked for, except any that an order of spins or orbitals brings, so the crystal may be unstable against one.", "Its volume ends 6% smaller than in the measured structure from which it began. The calculation leaves out thermal and zero-point expansion.", "The strongest bonds, judged by their lengths, form separate C₁₉H₁₄POF₃ groups, and the shortest contact between those is H–H at 2.19 Å. Between atoms other than H it is F–F at 3.01 Å.", "No moments survive from a start with parallel spins.", "The band gap is indirect, from the zone-boundary point k = (0.5, 0, 0) to the zone-boundary point k = (0.5, 0.5, 0). The least direct gap lies at the zone-boundary point k = (0.5, 0.5, 0). Here k is in the reciprocal axes of the conventional cell."]}, "run_times": {"relaxation_and_ground_state": ["The learned potential PET-MAD, first guess at the structure, which DFT may not use (76 atoms): 80 s on 4 vCPUs (AMD EPYC).", "r²SCAN+rVV10 single point, 2 runs (76 atoms, 12 k-points, spin-polarised): 14 to 20 s each on 16 vCPUs.", "r²SCAN+rVV10 relaxation, 4 runs (76 atoms): from 20 s (8 k-points, 7 steps) to 52 s (12 k-points, 12 steps) on 16 vCPUs (Intel Xeon), summing to 2.5 min.", "r²SCAN+rVV10 single point with band energies, 3 runs (76 atoms, 18 k-points): from 11 s (bands at 15 k-points) to 75 s (bands at 82 k-points) on 16 vCPUs, summing to 1.7 min.", "Together these used 82 vCPU-minutes."]}}